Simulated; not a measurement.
{"formula": "Ca2Pd4GeSb3", "space_group": "P-4m2", "property": "plasma frequency and Fermi velocity", "method": {"name": "r²SCAN", "program": "The DFT code and BoltzTraP2 26.3.1", "known_error": "In our tests on 28 metals, its plasma frequencies missed the measured ones by 13% in the median and were mostly too high, most of all in the magnets Fe and FeSn, at 1.7 and 2.6 times the measured."}, "notes": ["BoltzTraP2 interpolated the bands from 616 irreducible k-points. The sums over the Fermi surface are at 300 K, without spin–orbit coupling. The plasma frequency is Drude's, unscreened. All electrons are taken to have one mean free path λ, which isn't calculated. Correlations that make electrons heavier are left out."], "structure": {"cell": {"a": 4.463, "c": 10.861}, "sites": [["Ca", "2g", 0, 0.5, 0.2464], ["Pd", "1a", 0, 0, 0], ["Pd", "1b", 0.5, 0.5, 0], ["Pd", "2g", 0, 0.5, 0.627], ["Ge", "1c", 0.5, 0.5, 0.5], ["Sb", "1d", 0, 0, 0.5], ["Sb", "2g", 0, 0.5, 0.8653]], "relaxed_in": "r²SCAN", "starting_structure": "a calculated one from the Alexandria database"}, "values": {"plasma_frequency_eV": 4.72, "rms_fermi_velocity_1e5_m_per_s": 6.31, "resistivity_times_mean_free_path_1e-16_ohm_m2": 14.7, "lowest_plasma_frequency_eV": 4.32, "highest_plasma_frequency_eV": 4.91, "resistivity_times_mean_free_path_along_best_axis_1e-16_ohm_m2": 13.3, "resistivity_times_mean_free_path_along_worst_axis_1e-16_ohm_m2": 18.7}, "ground_state": {"method": "r²SCAN", "program": "dft", "energy_above_hull_meV_per_atom": 45, "magnetic_order": "none"}, "notes_on_the_results": {"notes": ["The plasma frequency is 4.91 eV in the ab plane and 4.32 along c, with a root mean square of 4.72. On their own k-mesh, these sums have 0.46 states per eV and atom at the Fermi level.", "The resistivity times λ is 13.3 × 10⁻¹⁶ Ω m² in the ab plane and 18.7 along c, with a harmonic mean of 14.7."]}, "run_times": {"this_property": ["r²SCAN single point with band energies (10 atoms, 196 k-points, bands at 50 k-points): 37 s on 4 vCPUs (AMD EPYC).", "r²SCAN single point with band energies, 6 runs (10 atoms, 196 k-points): from 14 s (bands at 105 k-points) to 39 s (bands at 320 k-points) on 16 vCPUs (AMD EPYC), summing to 3.0 min.", "BoltzTraP2, band interpolation and Boltzmann transport, 4 runs (10 atoms, 6 bands): from 5 s (252 irreducible k-points) to 9 s (105 irreducible k-points) on 4 vCPUs (AMD EPYC), summing to 28 s.", "Together these used 53 vCPU-minutes."]}}